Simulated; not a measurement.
{"formula": "Ca8RhAu2", "space_group": "C2/m", "property": "relaxed structure and formation energy", "method": {"name": "r²SCAN", "program": "our DFT code", "known_error": "On alloys and other crystals with few anions or none in our tests, it missed measured formation enthalpies by 0.05 eV per atom and volumes by 1.5% on average. Its competing phases and elements may have used any of our builds. Put on one zero, their energies agreed within 0.13 meV per atom in nine of ten, but about one magnetic run in fifty ended in another state."}, "notes": ["A learned potential took the relaxation's first steps, and DFT finished it. No distortion of lower symmetry was looked for, except any that an order of spins or orbitals brings, so the crystal may be unstable against one.", "The values with spin–orbit coupling rest on a further run, with no atom moved. All the others leave it out. In our tests on six compounds, our DFT code and VASP differed by 0.01 eV per atom on average in the coupling's effect on the formation energy.", "The hull is built from a list of measured and predicted phases of these elements, in the same method. Most of those were relaxed by a learned potential and then loosely by DFT, which in a few left the potential's cell as it was.", "In our tests the cohesive energies of 22 transition metals missed by 0.4 eV per atom on average, and a compound carries its elements' errors in proportion.", "The states at the Fermi level are averaged over about 0.1 eV.", "A label such as Ca1 counts that element's sites, in the structure's order.", "The formation energy is relative to fcc Ca, fcc Rh and fcc Au.", "Our list of phases has no other structure of this formula, so none was compared."], "structure": {"cell": {"a": 18.635, "b": 5.056, "c": 7.177, "beta": 106.82}, "sites": [["Ca", "4i", 0.0903, 0, 0.4251], ["Ca", "4i", 0.162, 0, 0.9622], ["Ca", "4i", 0.2906, 0, 0.6841], ["Ca", "4i", 0.4669, 0, 0.1905], ["Rh", "2a", 0, 0, 0], ["Au", "4i", 0.3146, 0, 0.2904]], "relaxed_in": "r²SCAN", "before_relaxation": {"source": "a calculated one from the Alexandria database", "space_group": "C2/m", "cell": {"a": 18.585, "b": 5.134, "c": 7.166, "beta": 107.05}, "sites": [["Ca", "4i", 0.0907, 0, 0.4266], ["Ca", "4i", 0.1608, 0, 0.9623], ["Ca", "4i", 0.2916, 0, 0.686], ["Ca", "4i", 0.4685, 0, 0.1948], ["Rh", "2a", 0, 0, 0], ["Au", "4i", 0.3151, 0, 0.2903]]}}, "values": {"formation_energy_eV_per_atom": -0.402, "energy_above_hull_meV_per_atom": 73, "cohesive_energy_eV_per_atom": 3.03, "band_gap_eV": 0.0, "states_at_fermi_level_per_eV_per_atom": 0.89, "unenhanced_sommerfeld_coefficient_mJ_per_K2_per_mol_of_atoms": 2.09, "density_g_per_cm3": 4.19, "volume_Å3_per_atom": 29.42, "magnetic_order": "none", "formation_energy_with_spin_orbit_eV_per_atom": -0.413, "band_gap_with_spin_orbit_eV": 0.0, "states_at_fermi_level_with_spin_orbit_per_eV_per_atom": 0.83, "dimensions_of_bonding": 3, "is_polar": false, "nearest_neighbours_Å": {"Ca–Au": 2.99, "Ca–Rh": 3.02}, "neighbours": {"Ca1": "1 Rh at 3.03 Å, 2 Au at 3.41 Å and 8 Ca at 3.50 to 3.92 Å", "Ca2": "1 Rh at 3.11 Å, 3 Au (1 at 3.12 and 2 at 3.21 Å) and 7 Ca at 3.44 to 3.92 Å", "Ca3": "3 Au (1 at 2.99 and 2 at 3.24 Å) and 8 Ca at 3.51 to 3.66 Å", "Ca4": "2 Rh at 3.02 Å, 1 Au at 3.12 Å and 5 Ca (1 at 3.31, 2 at 3.44 and 2 at 3.50 Å)", "Rh": "8 Ca (4 at 3.02, 2 at 3.03 and 2 at 3.11 Å) [cube]", "Au": "9 Ca at 2.99 to 3.41 Å"}, "lowest_mixture_of_other_formulas": [{"formula": "Ca5Au2", "space_group": "C2/c", "share_of_atoms": 0.636, "formation_energy_eV_per_atom": -0.573, "structure_is_from": "the Materials Project"}, {"formula": "Ca3Rh", "space_group": "Pnma", "share_of_atoms": 0.364, "formation_energy_eV_per_atom": -0.305, "structure_is_by_analogy": true}], "energy_above_that_mixture_meV_per_atom": 73}, "notes_on_the_results": {"notes": ["No lower state came from starting with parallel or opposed spins. The first, coarse run had moments, which died in the relaxation."]}, "run_times": {"relaxation_and_ground_state": ["The learned potential PET-MAD, first guess at the structure, which DFT may not use (11 atoms): 11 s on 4 vCPUs (AMD EPYC).", "Our DFT code, r²SCAN single point, 2 runs (11 atoms): 16 s (135 k-points, light settings) and 23 s (36 k-points, spin-polarised) on 4 vCPUs.", "Our DFT code, r²SCAN single point, 11 runs (11 atoms): from 9 s (288 k-points) to 60 s (135 k-points, spin-polarised, light settings) on 16 vCPUs, summing to 4.4 min.", "Our DFT code, r²SCAN relaxation, 2 runs (11 atoms, 144 k-points, spin-polarised, 4 steps): 56 to 89 s each on 16 vCPUs (Intel Xeon).", "Our DFT code, r²SCAN single point with band energies (11 atoms, 160 k-points, bands at 215 k-points): 21 s on 16 vCPUs (Intel Xeon).", "Our DFT code, r²SCAN single point with density of states (11 atoms, 72 k-points, 576-point k-mesh for the density of states): 27 s on 16 vCPUs (Intel Xeon).", "Our DFT code, r²SCAN+SOC single point with density of states (11 atoms, 72 k-points, 576-point k-mesh for the density of states): 76 s on 16 vCPUs (Intel Xeon).", "Together these used 2.4 vCPU-hours."]}}